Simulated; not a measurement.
{"formula": "Ag2HgGeS4", "space_group": "Pc", "property": "point defect", "of": {"defect": "Tm on Hg's site"}, "method": {"name": "r²SCAN supercell at one k-point, searched from several starting structures in PBEsol, corrected for its size, and set against HSE06's band edges, with the 4f electrons of Tm held in the core, as many as Tm³⁺ has", "program": "VASP 6.6.1, with our DFT code for the band edges and the permittivity, and pydefect 0.10.1 for the correction", "known_error": "This sort of defect wasn't checked systematically, but donors' levels deeper than 0.1 eV were 0.4 eV from measured ones on average, and anion vacancies' 0.6 eV; any level at which the 4f shell of Tm gains or loses an electron is missing, and so is any charge that needs one; formation energies were 0.5 eV off for Schottky and Frenkel pairs, nearly all in halides, and a like calculation of neutral oxygen vacancies was 0.8 eV off."}, "notes": ["Charges from +1 to −1 were calculated, in a supercell of 48 atoms whose images lie 9.6 Å apart. There, at one mean-value k-point, away from Γ, VASP relaxed nine defect structures with PBEsol, and then, with r²SCAN, the best at each charge that the defect held. A relaxation stops, often at its first step in the second functional, once it is predicted to gain under 4 meV more in the first or 8 meV in the second, and that gain is counted. One that runs out of steps may have up to 50 meV left. The size correction (after Kumagai and Oba) uses a static permittivity of 12.0 to 13.4 by axis.", "Only the nearest neighbours are listed, so longer bonds may be left out.", "The remaining notes are on the crystal's structure and ground state.", "r²SCAN puts Cu's and Ag's filled d levels too high, so such a compound's gap is typically 0.6 to 1.1 eV too narrow, and can close."], "structure": {"cell": {"a": 6.661, "b": 6.928, "c": 10.405, "beta": 129.46}, "sites": [["Ag", "2a", 0, 0.1512, 0], ["Ag", "2a", 0.2283, 0.317, 0.7537], ["Hg", "2a", 0.7211, 0.3116, 0.2383], ["Ge", "2a", 0.491, 0.1822, 0.4975], ["S", "2a", 0.1596, 0.1835, 0.5001], ["S", "2a", 0.3676, 0.3322, 0.267], ["S", "2a", 0.6081, 0.1179, 0.9922], ["S", "2a", 0.8278, 0.3295, 0.7285]], "relaxed_in": "r²SCAN", "starting_structure": "a calculated one from the Materials Project"}, "values": {"host_band_gap_eV": 1.54, "stable_charges": [1, 0], "transition_levels": [{"charges": "+1/0", "above_valence_band_eV": 1.52, "below_conduction_band_eV": 0.01, "kind": "shallow donor"}], "formation_energy_with_fermi_level_at_valence_band_top_eV": {"+1": -0.18, "0": 1.35, "-1": 3.28}, "formation_energy_with_fermi_level_in_mid_gap_eV": 0.59, "growth_for_these_energies": {"favours_the_defect": "most", "chemical_potentials_from_elements_at_0_K_eV": {"Tm": -5.17, "Hg": -0.05}, "in_equilibrium_with": ["elemental Ag", "solid GeS₂ from the Materials Project", "solid Tm₂S₃ from the Materials Project", "solid Ag₂GeS₃ from the Materials Project"]}}, "ground_state": {"method": "r²SCAN", "program": "our DFT code", "energy_above_hull_meV_per_atom": 0, "magnetic_order": "none"}, "notes_on_the_results": {"notes": ["Aligned by the mean electrostatic potential, HSE06's valence-band top lies 0.44 eV below r²SCAN's, and its conduction-band bottom 0.23 eV above r²SCAN's, whose gap is 0.86 eV with the supercell's settings. These values leave out spin–orbit coupling, which narrows the ground state's gap by 0.02 eV. Unless it is said below, a deep level stays put while those edges move, so its depth changes by that edge's shift.", "The level (+1/0) is shallow: no deeper state of its electron was found by a search that began in PBEsol, and a hydrogen-like model with a calculated band mass of 0.15 free-electron masses binds it by roughly 0.013 eV. No negative state was found to be stable in the gap (though the crossing (+1/−1) lies only 0.19 eV inside the conduction band).", "At a charge of +1, it has 4 S at 2.55 to 2.59 Å, where Hg had 4 S at 2.54 to 2.61 Å.", "At a charge of −1 it or the atoms near it can rearrange, but the best such structure that was found misses being stable by 0.39 eV where it comes nearest: it has 5 S at 2.60 to 2.75 Å, where Hg had 4 S at 2.54 to 2.61 Å, and lies 0.9 Å off the site, and one S atom has moved 1.5 Å towards the defect's site.", "The 4f electrons of Tm are held in the core, so any band edge, level or trapping that they would bring is left out. At a charge of −1 the extra electrons spread widely from each of the search's usual starting structures that settled in PBEsol, whose conduction band lies too low. So four distorted starting structures were relaxed again at a k-point where that band lies 0.45 eV higher. The lowest structure that kept those electrons localised was relaxed in r²SCAN at the usual k-point, and kept them there too.", "With the Fermi level less than 0.18 eV above the valence-band top its energy is below zero, so it would form until it had pushed the Fermi level back."]}, "run_times": {"this_property": ["Our DFT code, HSE06 single point with band energies (16 atoms, 54 k-points, bands at 1 k-point): 2.2 min on 32 vCPUs (AMD EPYC).", "Our DFT code, r²SCAN single point with band energies (16 atoms, 54 k-points, bands at 4 k-points): 20 s on 4 vCPUs (AMD EPYC 9R45).", "Our DFT code, r²SCAN DFPT Γ-point phonons, permittivity and Born charges with their ground state (16 atoms, 72 k-points, 294-point k-mesh for the density and further k-points of its own for the field's response): 9.4 min on 16 vCPUs (Intel Xeon).", "pydefect, finite-size charge corrections, 9 runs: 2 s each on 4 vCPUs (AMD EPYC), summing to 18 s.", "Its runs, timed or not, include those on the perfect crystal, and any on an element, but not those behind its hull of competing phases."]}}